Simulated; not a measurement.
{"formula": "K2CdBr2F2", "space_group": "I4/mmm", "property": "refractive index and optical absorption", "method": {"name": "r²SCAN+rVV10 by independent particles, moved to HSE06's gap, without excitons, local fields, phonons or spin–orbit coupling", "program": "dft", "known_error": "In our tests on 54 crystals with direct gaps over 1.2 eV, it missed the refractive index measured below the gap by 3% on average, while Abbe numbers were about a quarter too high, and absorption near the edge was often only half the measured."}, "notes": ["The onsets rest on HSE06's gap, which is too narrow in such halides, and leave out excitons, which lower a real edge and so take back part of that error. In our tests on five, that gap lay from 1.5 eV under the measured edge of absorption to 0.3 above it.", "The remaining notes are on the crystal's structure and ground state.", "The gap of a halide in r²SCAN+rVV10 is typically 25 to 35% too narrow, by our tests."], "caution": "Some of these results are doubtful; see the notes after them.", "structure": {"cell": {"a": 4.521, "c": 15.849}, "sites": [["K", "4e", 0, 0, 0.3815], ["Cd", "2a", 0, 0, 0], ["Br", "4e", 0, 0, 0.1686], ["F", "4c", 0, 0.5, 0]], "relaxed_in": "r²SCAN+rVV10", "starting_structure": "a calculated one from the Alexandria database"}, "values": {"refractive_index_at_long_wavelengths": 1.67, "electronic_permittivity": 2.8, "refractive_index_at_589_nm": 1.7, "refractive_index_at_589_nm_by_polarisation": {"across c": 1.66, "along c": 1.76}, "birefringence_at_long_wavelengths": 0.089, "birefringence_at_589_nm": 0.099, "abbe_number": 40, "onset_of_direct_absorption_at_1_per_μm_eV": 4.81, "onset_above_band_gap_eV": 0.11, "onset_of_direct_absorption_at_10_per_μm_eV": 5.81, "direct_absorption_at_589_nm_per_μm": 0, "efficiency_of_an_ideal_solar_cell_0.5_μm_thick_by_direct_absorption_percent": 0.0}, "ground_state": {"method": "r²SCAN+rVV10", "program": "dft", "energy_above_hull_meV_per_atom": 0, "magnetic_order": "none"}, "notes_on_the_results": {"notes": ["Every transition is moved up by 0.78 eV, which makes the least direct gap 4.75 eV, as in HSE06. The band gap in HSE06 is 4.70 eV, and without phonons nothing is absorbed between the two.", "The transition across r²SCAN+rVV10's least direct gap, at Γ, is allowed: its Kane energy 2|p|²/m is 1.63 eV, as a mean over polarisations (2.4 across c and 0.00 along c). That is summed over the 2 transitions within about 0.03 eV of the lowest.", "Some polarisation reaches 1 per μm at 4.78 eV, and at 5.22 eV all of them do, a spread of 0.44 eV. By axis, it is first reached at 4.78 eV across c and 5.22 eV along c.", "Up to 12 eV, the mean ε₂, smoothed by 0.1 eV, has peaks of 1.4 at 7.1 eV, 4.8 at 9.2 eV and 3.6 at 10.5 eV.", "Spin–orbit coupling, which is left out, narrows the least direct gap by 0.17 eV, and may move the onsets by as much."]}, "run_times": {"this_property": ["HSE06 single point with band energies (7 atoms, 32 k-points, bands at 5 k-points): 12 s on 16 vCPUs (Intel Xeon).", "r²SCAN+rVV10 single point with independent-particle optics (7 atoms, 100 k-points, 50-point k-mesh for the optics, 64 bands, k·p interpolation between the k-points): 29 s on 4 vCPUs (Intel Xeon).", "r²SCAN+rVV10 single point with independent-particle optics (7 atoms, 100 k-points, 1 k-point for the optics, 16 empty bands): 12 s on 4 vCPUs (Intel Xeon).", "Together these used 5.9 vCPU-minutes."]}}